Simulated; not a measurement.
{"formula": "Ni3Si", "space_group": "Pmmn", "property": "plasma frequency and Fermi velocity", "method": {"name": "r²SCAN", "program": "The DFT code and BoltzTraP2 26.3.1", "known_error": "In our tests on 28 metals, its plasma frequencies missed the measured ones by 13% in the median and were mostly too high, most of all in the magnets Fe and FeSn, at 1.7 and 2.6 times the measured."}, "notes": ["BoltzTraP2 interpolated the bands from 390 irreducible k-points. The sums over the Fermi surface are at 300 K, without spin–orbit coupling. The plasma frequency is Drude's, unscreened. All electrons are taken to have one mean free path λ, which isn't calculated. Correlations that make electrons heavier are left out."], "structure": {"origin_choice": 2, "cell": {"a": 3.969, "b": 4.981, "c": 4.216}, "sites": [["Ni", "2a", 0.25, 0.25, 0.1731], ["Ni", "4e", 0.25, 0.5009, 0.6792], ["Si", "2b", 0.25, 0.75, 0.1863]], "relaxed_in": "r²SCAN", "starting_structure": "a calculated one from the Alexandria database"}, "values": {"plasma_frequency_eV": 4.63, "rms_fermi_velocity_1e5_m_per_s": 4.08, "resistivity_times_mean_free_path_1e-16_ohm_m2": 9.66, "lowest_plasma_frequency_eV": 4.18, "highest_plasma_frequency_eV": 4.99, "resistivity_times_mean_free_path_along_best_axis_1e-16_ohm_m2": 8.26, "resistivity_times_mean_free_path_along_worst_axis_1e-16_ohm_m2": 12.7}, "ground_state": {"method": "r²SCAN", "program": "dft", "energy_above_hull_meV_per_atom": 34, "magnetic_order": "none"}, "notes_on_the_results": {"notes": ["The plasma frequency is 4.99 eV along a, 4.67 along c and 4.18 along b, with a root mean square of 4.63. On their own k-mesh, these sums have 0.51 states per eV and atom at the Fermi level.", "The resistivity times λ is 8.26 × 10⁻¹⁶ Ω m² along a, 9.02 along c and 12.7 along b, with a harmonic mean of 9.66.", "The remaining notes are on the crystal's structure and ground state.", "The crystal lies 34 meV per atom above another structure of this formula, one from the Materials Project in space group Pm-3m."]}, "run_times": {"this_property": ["r²SCAN single point with band energies (8 atoms, 500 k-points, bands at 160 k-points): 19 s on 4 vCPUs (AMD EPYC).", "r²SCAN single point with band energies, 2 runs (8 atoms, 500 k-points): 9 s (bands at 390 k-points) and 11 s (bands at 320 k-points) on 16 vCPUs (AMD EPYC).", "BoltzTraP2, band interpolation and Boltzmann transport, 2 runs (8 atoms, 9 bands): 8 s (160 irreducible k-points) and 8 s (390 irreducible k-points) on 4 vCPUs (Intel Xeon).", "Together these used 7.7 vCPU-minutes."]}}